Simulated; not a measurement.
{"formula": "Zr6Fe2In", "space_group": "Immm", "property": "electric field gradients and quadrupole couplings", "method": {"name": "r²SCAN", "program": "dft", "known_error": "In our tests on 74 crystals, none a known magnet or with a U, 83 quadrupole couplings lay typically 10% from the measured ones, but small ones can be far off, and in four salts with nearly degenerate d orbitals Fe's Mössbauer splittings were mostly 1.6 to 3 times too large."}, "notes": ["The gradients are for atoms at rest. Vzz is the tensor's principal value of largest size. A coupling is the size of eQVzz/h, for the isotope's tabulated quadrupole moment Q (Stone, IAEA, INDC(NDS)-0833, 2021). A site's number counts its element's sites in the structure's order.", "Spin–orbit coupling is left out, which can move the gradients at and beside In. In our tests it moved some heavy elements' by next to nothing, and Bi's in Bi₂Se₃ by over half.", "The gradients are those of the magnetic state, whose order, uneven filling of the orbitals or slight distortion can give a site a gradient or an asymmetry that the structure's symmetry forbids. Where it makes a site's atoms differ, the largest is given. An NQR line leaves out the hyperfine field of that order, which would split it.", "The remaining notes are on the crystal's structure and ground state.", "r²SCAN puts the magnetic metals Cr, Fe and Co too low in energy beside many of their compounds, so one that has been made can seem unstable, most of all where that element is among its competing phases.", "r²SCAN can give a metal moments that are too large, or that the real one lacks, and can choose the wrong order."], "caution": "Some of these results are doubtful; see the notes after them.", "values": {"sites": {"Zr1": {"Vzz_1e21_V_per_m2": 7.38, "asymmetry": 0.49, "isotope": "91Zr", "quadrupole_coupling_size_MHz": 31.4, "highest_NQR_line_MHz": 9.03}, "Zr2": {"Vzz_1e21_V_per_m2": -2.08, "asymmetry": 0.98, "isotope": "91Zr", "quadrupole_coupling_size_MHz": 8.86, "highest_NQR_line_MHz": 2.35}, "Zr3": {"Vzz_1e21_V_per_m2": -10.3, "asymmetry": 0.44, "isotope": "91Zr", "quadrupole_coupling_size_MHz": 43.7, "highest_NQR_line_MHz": 12.7}, "Fe1": {"Vzz_1e21_V_per_m2": 0.68, "asymmetry": 0.8}, "Fe2": {"Vzz_1e21_V_per_m2": 5.71, "asymmetry": 0.14}, "In1": {"Vzz_1e21_V_per_m2": 0.73, "asymmetry": 0.61, "Vzz_axis": "along c", "isotope": "115In", "quadrupole_coupling_size_MHz": 13.6, "highest_NQR_line_MHz": 2.2}, "In2": {"Vzz_1e21_V_per_m2": -5.88, "asymmetry": 0.4, "Vzz_axis": "along b (towards a neighbouring Fe)", "isotope": "115In", "quadrupole_coupling_size_MHz": 110, "highest_NQR_line_MHz": 18.1}}}, "structure": {"cell": {"a": 8.533, "b": 8.75, "c": 10.023}, "sites": [["Zr", "8l", 0, 0.2946, 0.2388], ["Zr", "8m", 0.189, 0, 0.1731], ["Zr", "8n", 0.2983, 0.3083, 0], ["Fe", "4g", 0, 0.1666, 0], ["Fe", "4i", 0, 0, 0.3776], ["In", "2b", 0, 0.5, 0.5], ["In", "2d", 0.5, 0, 0.5]], "relaxed_in": "r²SCAN", "starting_structure": "a calculated one from the Alexandria database"}, "ground_state": {"method": "r²SCAN", "program": "dft", "energy_above_hull_meV_per_atom": 136, "magnetic_order": "antiferromagnetic"}, "notes_on_the_results": {"notes": ["By Löwdin's projections, In1's p orbital along the axis of Vzz holds 0.97 electrons, and the two across it 0.96 each on average; In2's p orbital along the axis of Vzz holds 0.95 electrons, and the two across it 0.94 each on average. These counts move charge from anions to cations, so they compare only between sites with like neighbours, and to about 0.03 electron. In our tests an imbalance of under 0.2 electron followed the gradient poorly.", "At Zr1, Zr2, Zr3, Fe1 and Fe2, a coarser mesh of k-points may change the gradient by up to a quarter, or by 0.04 × 10²¹ V/m² where it is small.", "Where the asymmetry is near 1, Vzz's sign and axis say little."]}, "run_times": {"this_property": ["r²SCAN single point with electric field gradients, 2 runs (36 atoms, spin-polarised): 5.0 min (80 k-points) and 12 min (150 k-points) on 16 vCPUs (Intel Xeon).", "r²SCAN single point (36 atoms, 128 k-points, spin-polarised): 14 min on 16 vCPUs (Intel Xeon).", "Together these used 8.3 vCPU-hours."]}}